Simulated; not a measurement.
{"property": "capture of carriers at a defect's level", "host": "4H-SiC", "formula": "SiC", "space_group": "P6_3mc", "defect": "Ge on a site of Si next to Mg on a site of Si", "symbol": "Ge_Si–Mg_Si", "level": "(0/-1)", "lies_on": "the hexagonal site of Si and the quasi-cubic site of Si", "series": ["Capture at the levels of Ge_Si–Mg_Si in 4H-SiC", "Capture at the (0/-1) level of Ge_Si in 4H-SiC, alone and with a neighbouring defect", "Capture at the (0/-1) level of Mg_Si in 4H-SiC, alone and with a neighbouring defect"], "method": "Every value is calculated by DFT, and not measured, in our plane-wave PAW DFT code. Each is under its method's name: the screened hybrid HSE06; DD-r²SCAN, which is r²SCAN with a share of 1/ε∞ = 0.151 of unscreened exact exchange; the middle-range hybrid HISS; or plain r²SCAN, whose gap is too narrow. The cell has 160 sites, on r²SCAN's lattice, with a shifted 2×2×2 k-mesh and smooth cutoffs centred on 390 eV (HSE06, DD-r²SCAN, HISS and r²SCAN). Each charge's start came from a search of many sites, shapes and spins in r²SCAN and HSE06, on an earlier build. HSE06 relaxed those starts. To find two states that a downhill path joins, one charge's structure is then given the other charge and relaxed. Each method relaxed both states at those spins, and followed each along the line through the minima, with closed shells kept unpolarised. Lower electronic states were searched for at both minima's structures, and not at the other points. The points take a looser SCF tolerance than the default, which moved a test's energy by under 0.2 meV. Where the carrier leaves its orbital on the defect, the difference of the two curves is extended as a straight line. Levels have Kumagai and Oba's correction (Phys. Rev. B 89, 195205), and count from that method's own band edges. The ions beyond the cell are added, as a second vibration that a point charge displaces, to the relaxation energies, Huang–Rhys factors, light, barriers and cross-sections. Cross-sections follow Alkauskas, Yan and Van de Walle (Phys. Rev. B 90, 075202), on each method's anharmonic curves. All take HSE06's electron–phonon coupling with the bands within 26 meV of the edge, uncorrected for the cell's charge, and a point charge's Sommerfeld factor at HSE06's harmonic mean mass. That analysis is by our own code. There is no spin–orbit coupling, dispersion term, vibrational entropy or narrowing of the gap by vibrations.", "lab_check": {"result": "This kind missed most of the marks that were set before it was compared with measurements. Only its levels passed. The figures are HSE06's, mostly for Si, Ge and GaN, and no gate oxide or silicon nitride was checked.", "levels": "Passed in HSE06 and DD-r²SCAN, and missed in the other two. 55 of 57 were found, and missed by 0.13 eV on average (10% of the gap), and by up to 0.67. DD-r²SCAN's missed by 0.13, HISS's by 0.18 and r²SCAN's by 0.28. Differences within a host missed by 0.14 eV, which is 90% of their mean size, though those over 0.2 eV had the right sign in 93% of pairs. The only three in oxides (Ga₂O₃ and ZnO) were all about 0.4 eV too shallow (34 to 71% of their depth). HSE06's gaps of GaN and AlN are 8% too narrow, and the other hybrids' 5 to 16% too wide. Oxides' gaps may be further off.", "relaxation_energies": "Missed. 20 were too large by 0.17 eV on average (53% of the measured mean), as an offset and not a factor, and the other hybrids' were larger still. In GaN about 0.07 eV of that comes from how the measured ones are defined. Changes within a host were good to 28%, and those over 0.1 eV had the right sign in 96% of pairs. Ten phonon energies were 37% too low, largely as they leave out the ions beyond the cell.", "light": "Missed. All 16 energies were too low, by 0.45 eV on average (17%; DD-r²SCAN's missed by 12% and HISS's by 11%) and by up to 1.3 in ZnO, though changes over 0.2 eV within a host all had the right sign. Ten widths in GaN were within 11% on average, but their order was unreliable.", "cross_sections": "Missed badly. 30 of 44 got a value. The 16 that release under three times their relaxation energy were off by a median factor of 10, and by up to 10⁵. The other 14 were off by a median factor of about 6,000, and by up to 10¹⁰ or more, nearly all too low, as were all 7 at attractive centres.", "barriers": "Missed. The cross-sections' own had a value for only 11, which missed by 0.02 eV on average, or as much as their size. Of the 16 classical barriers on the curves, 8 were under 0.1 eV, and the rest were 0.12 to 2.3 eV. So a high barrier or a small cross-section here doesn't show that the real capture is slow."}, "known_error": "A random sample, of 69 levels of 25 defects, was repeated in HSE06 in a cell about twice as large, at one k-point. In gaps over 2 eV the levels moved by 0.3% of the gap on average, the relaxation energies by 1.5% of their mean and the barriers by 5% of theirs. In narrower gaps those were 1.3%, 7% and 27%, the last mostly in a few cases. Cross-sections typically moved under twofold, but at worst by over 10⁵ (in Ge). By the later, fuller set of those repeats, about one in nine distances between the minima, and one in seven Huang–Rhys factors, moved by 10% or more. Searching 26 crossings in all coordinates changed their barriers by about 20% of their mean, and lowered 5 by over 0.1 eV. In a small cell, VASP's HSE06 repeated 172 sums of the two relaxation energies to 0.3% of their mean in the wider gaps, and to 0.5% in the narrower. In one more it ended in another electronic state, and was 55% higher. A barrier that rests on an extended curve is rough. Searching 61 defects again, with three times the random moves, found a lower state at 7 of their 183 stable charges (4%).", "definitions": "Q is the mass-weighted distance along the straight line from the higher charge's minimum (x = 0) to the lower's (x = 1). A charge's relaxation energy is its energy at the other's structure above its own minimum. Its phonon energy is from the cell's curvature along Q about that minimum, and its Huang–Rhys factor counts the phonons in its relaxation. A barrier on the curves is the least classical energy at which the two states meet, with the carrier at its band's edge. Tunnelling or a crossing off the line can make a real activation energy far lower, and a repulsive centre's field adds to it. Marcus's is (released − λ)²/4λ, for the mean relaxation energy λ, where the two are within twofold. A capture is inverted if it releases more than the final charge's relaxation energy. Light's energies are vertical ones, between the level and that band's edge. They're given where they lie in the gap and both charges keep the carrier on the defect, and don't show that it glows. A width is at half height, for a Gaussian. It takes one vibration along the line for all those in the cell, and so is narrower than they would give wherever soft and stiff ones both take part. A cross-section is for direct capture by many phonons alone, into one final structure, and is the coefficient over √(3kT/m), with the density-of-states mass. It leaves out capture through excited or hydrogen-like states, other vibrations, Auger capture and light, so a real one can be far larger. The carrier is taken to be in its band, though many oxides trap holes by themselves. A host's atom between the sites, with an empty site beside it, has sometimes just swung aside by about 1 Å, with its bonds whole. A small v is a vacancy.", "notes_with_values_in_HSE06_unless_they_name_another_method": ["Some of these results are doubtful; see the notes after them."], "band_gap_eV": {"HSE06": 3.14, "DD-r²SCAN": 3.5, "HISS": 3.68, "r²SCAN": 2.61}, "level_above_valence_band_eV": {"HSE06": 0.68, "DD-r²SCAN": 0.83, "HISS": 0.9, "r²SCAN": 0.44}, "distance_between_the_minima_u½Å": {"HSE06": 0.71, "DD-r²SCAN": 0.74, "HISS": 0.82, "r²SCAN": 0.53}, "longest_move_of_an_atom_Å": {"HSE06": 0.06, "DD-r²SCAN": 0.07, "HISS": 0.07, "r²SCAN": 0.04}, "part_of_each_relaxation_energy_from_ions_beyond_the_cell_eV": 0.09, "states": [{"charge": 0, "net_spin_μB": 2, "structure_in_HSE06": "One Ge lies on a 4-fold site of Si, with 4 C at 1.93 to 1.96 Å. One Mg lies on a 4-fold site of Si, with 4 C at 2.06 to 2.15 Å. Those two atoms are 3.13 Å apart.", "relaxation_energy_eV": {"HSE06": 0.29, "DD-r²SCAN": 0.31, "HISS": 0.41, "r²SCAN": 0.19}, "phonon_energy_meV": {"HSE06": 60, "DD-r²SCAN": 61, "HISS": 64, "r²SCAN": 57}, "Huang_Rhys_factor": {"HSE06": 4.1, "DD-r²SCAN": 4.4, "HISS": 5.7, "r²SCAN": 2.5}}, {"charge": -1, "net_spin_μB": 1, "structure_in_HSE06": "One Ge lies on a 4-fold site of Si, with 4 C at 1.93 to 1.95 Å. One Mg lies on a 4-fold site of Si, with 4 C at 2.06 to 2.19 Å. Those two atoms are 3.14 Å apart.", "relaxation_energy_eV": {"HSE06": 0.32, "DD-r²SCAN": 0.36, "HISS": 0.46, "r²SCAN": 0.21}, "phonon_energy_meV": {"HSE06": 66, "DD-r²SCAN": 67, "HISS": 69, "r²SCAN": 64}, "Huang_Rhys_factor": {"HSE06": 4.2, "DD-r²SCAN": 4.7, "HISS": 6.0, "r²SCAN": 2.6}}], "electron_capture": {"reaction": "Ge_Si–Mg_Si(0) + e⁻ → Ge_Si–Mg_Si(-1)", "centre": "neutral", "energy_released_eV": {"HSE06": 2.46, "DD-r²SCAN": 2.68, "HISS": 2.78, "r²SCAN": 2.16}, "barrier_rests_on_an_extended_curve_in": "HSE06, DD-r²SCAN, HISS and r²SCAN", "barrier_on_the_curves_eV": {"HSE06": "over 2.5", "DD-r²SCAN": "over 2.5", "HISS": "over 2.5", "r²SCAN": "over 2.5"}, "Marcus's_barrier_eV": {"HSE06": "over 2.5", "DD-r²SCAN": "over 2.5", "HISS": "over 2.5", "r²SCAN": "over 2.5"}, "emitted_light_eV": {"HSE06": 2.14, "DD-r²SCAN": 2.32, "HISS": 2.33, "r²SCAN": 1.95}, "its_width_at_0_K_eV": {"HSE06": 0.34, "DD-r²SCAN": 0.37, "HISS": 0.44, "r²SCAN": 0.3}, "absorbed_light_that_frees_the_carrier_eV": {"HSE06": 2.75, "DD-r²SCAN": 2.99, "HISS": 3.19, "r²SCAN": 2.35}, "doubts_on_the_cross_section": "In HSE06 the capture releases over three times its relaxation energy, where one vibration gives far too little, and other routes usually take over.", "direct_multiphonon_cross_section_at_300_K_cm²": {"HSE06": "under 1e-24", "DD-r²SCAN": "under 1e-24", "HISS": "under 1e-24", "r²SCAN": "under 1e-24"}, "in_HSE06": {"coupling_eV_per_u½Å": 0.011, "coupling_taken_at": "Ge_Si–Mg_Si(0)", "Sommerfeld_factor_at_300_K": 1.0}}, "hole_capture": {"reaction": "Ge_Si–Mg_Si(-1) + h⁺ → Ge_Si–Mg_Si(0)", "centre": "attractive", "energy_released_eV": {"HSE06": 0.68, "DD-r²SCAN": 0.83, "HISS": 0.9, "r²SCAN": 0.44}, "barrier_rests_on_an_extended_curve_in": "HSE06, DD-r²SCAN and HISS", "Marcus's_barrier_eV": {"HSE06": 0.12, "DD-r²SCAN": 0.18, "HISS": 0.13, "r²SCAN": 0.07}, "emitted_light_eV": {"HSE06": 0.39, "DD-r²SCAN": 0.51, "HISS": 0.49, "r²SCAN": 0.25}, "its_width_at_0_K_eV": {"HISS": 0.39}, "absorbed_light_that_frees_the_carrier_eV": {"HSE06": 1.0, "DD-r²SCAN": 1.18, "HISS": 1.36, "r²SCAN": 0.65}, "direct_multiphonon_cross_section_at_300_K_cm²": {"HSE06": 2e-14, "DD-r²SCAN": 6.7e-15, "HISS": 1.2e-14, "r²SCAN": 2.2e-14}, "its_range_among_the_hybrids_in_decades": 0.5, "in_HSE06": {"coupling_eV_per_u½Å": 0.063, "coupling_taken_at": "Ge_Si–Mg_Si(0)", "Sommerfeld_factor_at_300_K": 13.0, "coefficient_at_300_K_cm³_per_s": 1.8e-07, "cross_section_cm²": {"150 K": 3.5e-14, "450 K": 1.6e-14}, "its_activation_energy_near_300_K_eV": -0.02}}, "agreement_between_methods": {"the_level_lies": {"in the gap's lower half": "HSE06, DD-r²SCAN, HISS and r²SCAN"}, "the_lower_barrier_on_the_curves_is": {"the hole's": "HSE06, DD-r²SCAN, HISS and r²SCAN"}, "the_electron's_capture_is": {"inverted": "HSE06, DD-r²SCAN, HISS and r²SCAN"}, "the_hole's_capture_is": {"inverted": "HSE06, DD-r²SCAN, HISS and r²SCAN"}, "range_of_λ_among_the_hybrids_as_percent_of_its_mean": 35}, "atoms_in_HSE06": {"orbital_that_takes_the_carrier": "By Löwdin's projections at x = 0.5 and one k-point, which can make like atoms differ, it has 42% on C7 (mostly p), 11% on C5 (mostly p), 7% on C6 (mostly p) and 6% on C10 (mostly p), and 6% on the half of the atoms that is furthest from the defect.", "bonds_and_near_distances_that_change_most_Å_from_0_to_-1": ["C7–Mg1 2.153 → 2.061", "Si3–C7 1.864 → 1.817", "C7–Si2 1.855 → 1.812", "C1–Mg1 2.150 → 2.186", "Si1–C7 1.858 → 1.823", "Si2–C8 1.877 → 1.902"], "columns": "atom | place at x = 0, in Å from the defect's middle | move to x = 1, in Å | moments at x = 0 and 1, in μB | Bader charges likewise", "nearest_atoms": ["Ge1 | 0.78 0.46 -1.27 | -0.01 0.00 0.00 | 0.03 0.03 | 1.58 1.58", "Mg1 | -0.78 -0.46 1.27 | -0.04 0.00 0.00 | 0.12 0.06 | 1.62 1.63", "C1 | 0.99 0.59 0.65 | 0.01 0.00 0.00 | 0.44 0.46 | -2.17 -2.14", "C2 | 2.37 -0.47 -1.90 | 0.00 0.00 0.00 | 0.01 0.01 | -2.55 -2.55", "C3 | 0.77 2.31 -1.90 | 0.00 0.00 0.00 | 0.02 0.01 | -2.55 -2.55", "C4 | -0.83 -0.47 -1.87 | -0.01 0.00 -0.01 | 0.04 0.02 | -2.51 -2.52", "C5 | -0.77 -2.40 0.57 | 0.01 0.00 0.01 | 0.10 0.03 | -2.81 -2.88", "C6 | -0.77 -0.41 3.34 | 0.01 -0.01 0.01 | 0.09 0.04 | -2.81 -2.86", "C7 | -2.53 0.58 0.57 | 0.06 -0.02 0.01 | 0.42 0.03 | -2.47 -2.88", "Si1 | -3.89 -0.45 1.29 | 0.04 0.04 -0.03 | 0.03 0.01 | 2.87 2.87", "Si2 | -2.31 2.27 1.30 | -0.03 -0.04 -0.04 | 0.04 0.00 | 2.87 2.88", "Si3 | -2.35 0.46 -1.28 | 0.00 0.01 0.05 | 0.04 0.00 | 2.87 2.88", "C8 | -2.31 2.24 3.18 | 0.00 -0.01 -0.01 | 0.00 0.00 | -2.86 -2.86", "C9 | 0.79 -4.90 0.66 | 0.00 0.00 0.00 | 0.02 0.00 | -2.84 -2.87", "C10 | -3.85 3.13 0.66 | 0.00 0.02 0.01 | 0.06 0.00 | -2.81 -2.87"]}, "curves_in_HSE06": {"columns": "x | Q in u½Å | the cell's energy in eV above its own minimum, of Ge_Si–Mg_Si(0) | of Ge_Si–Mg_Si(-1). Brackets mark a point that the curve leaves out, as one charge's electrons are changing their state there or before it, and a dash one that wasn't obtained.", "points": ["-3.45 | -2.45 | 2.584 | –", "-2.52 | -1.79 | 1.394 | –", "-1.65 | -1.17 | 0.601 | –", "-0.81 | -0.57 | 0.144 | (0.460)", "0.00 | 0.00 | 0.000 | 0.233", "0.25 | 0.18 | 0.013 | 0.140", "0.50 | 0.35 | 0.053 | 0.064", "0.75 | 0.53 | 0.117 | 0.016", "1.00 | 0.71 | (0.201) | 0.000", "1.73 | 1.23 | (0.439) | 0.149", "2.47 | 1.75 | – | 0.610", "3.20 | 2.27 | – | 1.409", "3.96 | 2.81 | – | 2.610"]}, "host_crystal": {"primitive_cell_Å": ["3.0779 0.0000 0.0000", "-1.5390 2.6655 0.0000", "0.0000 0.0000 10.0772"], "supercell_matrix": [[0, 4, 0], [2, -1, -1], [-5, -2, 0]], "nearest_image_Å": 12.3, "means_over_directions_in_r²SCAN": {"optical_permittivity": 6.64, "static_permittivity": 10.0, "mean_longitudinal_optical_phonon_meV": 121}, "masses_of_one_band_and_valley_in_HSE06": {"electron": {"density_of_states": 0.35, "harmonic_mean": 0.34}, "hole": {"density_of_states": 1.6, "harmonic_mean": 0.68}}}, "notes_on_the_results": {"notes_with_values_in_HSE06_unless_they_name_another_method": ["In the search for starts this pair at 0 and -1 lay above its separated parts at every Fermi level, so there it isn't bound, and would last only while they can't move.", "In HSE06 and DD-r²SCAN the carrier changes its orbital on the defect between the minima. The curves keep to one orbital, so barriers beyond that change are less sure."]}, "run_times": ["HSE06 relaxation and search for lower electronic states in our DFT code, 3 runs (160 atoms): 25 to 34 s each on one H100.", "HSE06 in our DFT code: both charges' relaxations, the points of both curves, and the searches for lower electronic states (160 atoms): 223 s on one H100.", "HSE06 relaxation of the perfect supercell, and band edges in the primitive cell, in our DFT code (160 atoms): 12 s on one H200.", "HSE06 electron–phonon couplings with the band edges in our DFT code (160 atoms): 120 s on one H100.", "DD-r²SCAN in our DFT code: both charges' relaxations, the points of both curves, and the searches for lower electronic states (160 atoms): 247 s on one H100.", "DD-r²SCAN relaxation of the perfect supercell, and band edges in the primitive cell, in our DFT code (160 atoms): 15 s on one H100.", "HISS in our DFT code: both charges' relaxations, the points of both curves, and the searches for lower electronic states (160 atoms): 238 s on one H100.", "HISS relaxation of the perfect supercell, and band edges in the primitive cell, in our DFT code (160 atoms): 33 s on one H200.", "r²SCAN in our DFT code: both charges' relaxations, the points of both curves, and the searches for lower electronic states (160 atoms): 1,120 s on 32 vCPUs (AMD EPYC 9755).", "r²SCAN relaxation of the perfect supercell, and band edges in the primitive cell, in our DFT code (160 atoms): 17 s on 32 vCPUs (AMD EPYC)."]}